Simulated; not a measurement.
{"formula": "Mg3Nb6O11", "space_group": "P-3m1", "property": "barrier to an ion's migration", "of": {"ion": "O", "charge": -2, "mechanism": "vacancy", "path": "the easiest"}, "method": {"name": "r²SCAN in a supercell, on paths from nudged elastic bands in the learned potential PET-MAD", "program": "The DFT code, with UPET 0.3.1 and ASE 3.30 for the paths", "known_error": "For doubly charged ions in crystals without moments we have compared only four barriers with measurements, which plain r²SCAN missed by 0.1 to 0.3 eV, three of them too low."}, "values": {"barrier_eV": null}, "structure": {"cell": {"a": 6.049, "c": 7.467}, "sites": [["Mg", "1a", 0, 0, 0], ["Mg", "2d", "1/3", "2/3", 0.0765], ["Nb", "6i", 0.1544, 0.8456, 0.653], ["O", "2d", "1/3", "2/3", 0.8123], ["O", "3f", 0.5, 0, 0.5], ["O", "6i", 0.1559, 0.8441, 0.1733]], "relaxed_in": "r²SCAN", "starting_structure": "a measured one from the Crystallography Open Database"}, "ground_state": {"method": "r²SCAN", "program": "dft", "energy_above_hull_meV_per_atom": 0, "magnetic_order": "none"}, "notes_on_the_results": {"notes": ["No barrier is given, since with the charge of O as a simple ion, the vacancy's supercell has an empty level that is no higher than the top of the crystal's valence band, so the vacancy wouldn't keep that charge in r²SCAN.", "The search ran in the learned potential PET-MAD, in a supercell of 60 atoms that repeats every 9.6 Å, with the crystal's lattice held. The vacancy is made by removing O²⁻, against a uniform background charge.", "As the potential relaxes it, without DFT, the vacancy is lowest at O1. It is 0.67 eV higher at O3 and 1.14 eV higher at O2.", "Energies are counted from the vacancy's lowest form, and the potential's values, with the same correction for the cell's size, are in brackets. Those come from structures that the potential relaxed and DFT didn't. The vacancy's hop calculated in r²SCAN is one from O1 to O3, of 3.03 Å along a, with its saddle at 2.00 eV (1.88).", "DFT's steps broke off before they had settled the saddle at 2.00 eV, so that energy is only the last step's, and is no result. The potential's own energies, on structures that it relaxed and DFT didn't, give 1.88 eV. Taken as they stand, DFT's give a path in the ab plane at 2.00 eV, which includes −0.02 eV for the cell's size, from structures that the potential relaxed and DFT didn't. That figure comes from a run that broke down, so it is no result.", "In the supercell the potential has 1.90 eV for the saddle that limits its own easiest path, and on the same structures, with no atom moved, a second potential, PET-OMat, has 2.20 eV.", "The remaining notes are on the crystal's structure and ground state.", "At its size, the gap in r²SCAN is typically 20 to 40% too narrow, by our tests, and can be under half the real one."]}, "run_times": {"this_property": ["The learned potential PET-MAD, relaxations and nudged elastic bands for a vacancy's hops (59 atoms, at least 8 paths, minima and saddles relaxed again with 239 atoms): 6.2 min on 16 vCPUs (Intel Xeon).", "The learned potential PET-MAD, finite-difference Hessian to precondition DFT's steps, 2 runs (59 atoms): 30 to 32 s each on 4 vCPUs (AMD EPYC).", "r²SCAN single point, 4 runs (59 atoms, 9 k-points, charged cell): 14 to 27 s each on 4 vCPUs (AMD EPYC), summing to 72 s.", "r²SCAN single point, 11 runs (59 atoms, 9 k-points, charged cell): 11 to 34 s each on 16 vCPUs, summing to 3.0 min.", "Together these used 2.6 vCPU-hours."]}}